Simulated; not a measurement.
{"formula": "Tl4CdPu3O12", "space_group": "Im-3m", "property": "effective masses", "method": {"name": "r²SCAN without spin–orbit coupling or phonons, as the bare bands' conductivity masses, averaged over each edge's carriers at 300 K", "program": "The DFT code and BoltzTraP2 26.3.1", "known_error": "We have no test on magnets or on bands as narrow as its electrons', whose masses depend strongly on the functional, and whose real carriers often hop as small polarons."}, "notes": ["The distance to the next band is the least at one k-point, among the states within 0.1 eV of the edge.", "A density-of-states mass is that of one band with both spins which would hold as many carriers.", "The moments are held in their order, which a real crystal may have lost at 300 K. Another order, even of nearly the same energy, can halve or double a heavy mass.", "The calculated cell is nearly 4 copies of a smaller one. That folds the bands, so the next band can be the same one, brought from another wavevector.", "In reality an actinide's 5f bands are much changed by spin–orbit coupling and by correlation, which are left out, so the figures for any edge that is made of them are only a rough guide.", "The remaining notes are on the crystal's structure and ground state.", "A partly filled 5f shell has several states in r²SCAN, and a calculation can end in one that is up to 0.1 eV per atom above the lowest, with another gap and another ranking of the magnetic orders.", "r²SCAN puts the filled 5f levels of plutonium too high and the empty ones too low, so the real gap may be much wider than r²SCAN's, as it was by 1.5 to 2 eV in our tests of three dioxides.", "The ground state's two gaps alone don't show whether spin–orbit coupling has inverted the bands.", "With spin–orbit coupling a gap in r²SCAN is usually too narrow, unless the bands are inverted, so it needn't be nearer the real one than the gap without.", "r²SCAN can choose the wrong magnetic order, or give one to a crystal that really has none."], "caution": "Some of these results are doubtful; see the notes after them.", "structure": {"cell": {"a": 8.563}, "sites": [["Tl", "8c", 0.25, 0.25, 0.25], ["Cd", "2a", 0, 0, 0], ["Pu", "6b", 0, 0.5, 0.5], ["O", "12d", 0.25, 0, 0.5], ["O", "12e", 0.2751, 0, 0]], "relaxed_in": "r²SCAN", "starting_structure": "a calculated one from the Alexandria database"}, "values": {"electron_mass_mₑ": 3.9, "electron_density_of_states_mass_mₑ": 8.1, "effective_density_of_conduction_states_at_300_K_per_cm3": 5.8e+20, "distance_to_the_next_conduction_band_of_its_spin_eV": 0.0, "distance_to_the_conduction_bottom_of_the_other_spin_eV": 1.09, "hole_mass_mₑ": 1.5, "hole_density_of_states_mass_mₑ": 1.4, "effective_density_of_valence_states_at_300_K_per_cm3": 4e+19, "distance_to_the_next_valence_band_of_its_spin_eV": 0.21, "distance_to_the_valence_top_of_the_other_spin_eV": 0.73}, "ground_state": {"method": "r²SCAN", "program": "dft", "energy_above_hull_meV_per_atom": 93, "magnetic_order": "ferromagnetic"}, "notes_on_the_results": {"notes": ["Spin–orbit coupling, which is left out, takes much of r²SCAN's gap, so the real masses may be far from these, and even several times lighter.", "The gap of these bands, 0.42 eV, is well under HSE06's, 1.87, so their edges may be other states than the real ones, or have other shapes.", "The remaining notes are on the crystal's structure and ground state.", "The ground state's moments on plutonium are the spins alone, without the orbital moments that spin–orbit coupling brings. The real moments on plutonium, and their order, may be quite different, or they may vanish."]}, "run_times": {"this_property": ["r²SCAN single point with band energies, 7 runs (20 atoms, 256 k-points, spin-polarised): from 24 s (bands at 1 k-point) to 1.8 min (bands at 187 k-points) on 16 vCPUs (Intel Xeon), summing to 7.2 min.", "BoltzTraP2, band interpolation and Boltzmann transport (20 atoms, 10 bands, 310 irreducible k-points): 9 s on 4 vCPUs (Intel Xeon).", "Together these used 1.9 vCPU-hours."]}}